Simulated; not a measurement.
{"formula": "Pt2In14Ga3O8F15", "space_group": "R-3", "property": "lattice thermal conductivity", "of": {"temperature_K": 600}, "method": {"name": "the phonons' Boltzmann equation with three-phonon, four-phonon and isotope scattering, and wave-like tunnelling between branches, on forces from r²SCAN", "program": "The DFT code, phono3py 4.13 and FourPhonon 1.3, with our own scripts for the force constants", "known_error": "In our tests near 300 K, some in PBEsol, crystals that were too anharmonic for this method or had imaginary modes came out at 0.3 to 4 times the measured value."}, "notes": ["The crystal is taken as perfectly ordered, and any mixing of its elements on one kind of site, as in a solid solution, would usually lower the conductivity, and greatly if their masses differ widely.", "An element's sites are numbered in the order in which the structure lists them.", "Wavevectors q are in the reciprocal axes of the conventional cell.", "The values leave out spin–orbit coupling.", "The remaining notes are on the crystal's structure and ground state.", "In our tests on compounds of Rh, Ir, Pd, Pt or Au with oxygen or a halogen, the gap in r²SCAN was typically 30 to 50% narrower than HSE06's, which may itself be too wide."], "caution": "Some of these results are doubtful; see the notes after them.", "values": {"conductivity_W_per_m_K": null}, "structure": {"cell": {"a": 7.112, "c": 45.682}, "sites": [["Pt", "6c", 0, 0, 0.1032], ["In", "6c", 0, 0, 0.3502], ["In", "18f", 0.0051, 0.4735, 0.4038], ["In", "18f", 0.0062, 0.5016, 0.1965], ["Ga", "3a", 0, 0, 0], ["Ga", "6c", 0, 0, 0.2001], ["O", "6c", 0, 0, 0.241], ["O", "18f", 0.0502, 0.5259, 0.8527], ["F", "3b", 0, 0, 0.5], ["F", "6c", 0, 0, 0.4457], ["F", "18f", 0.0143, 0.4786, 0.9479], ["F", "18f", 0.093, 0.6139, 0.643]], "relaxed_in": "r²SCAN", "starting_structure": "a calculated one from the Materials Project"}, "ground_state": {"method": "r²SCAN", "program": "dft", "energy_above_hull_meV_per_atom": 0, "magnetic_order": "none"}, "notes_on_the_results": {"notes": ["The conductivity isn't settled, since at 600 K the calculated widths of its phonons are on average 32.7% of their frequencies, counting none as over 100%, and we trust this perturbation theory only up to 8%. Without four-phonon scattering, whose calculated rates are unsure once they are so high, the mean width would be 21.1%. The fitted force constants give no imaginary phonon.", "The solution itself came to 0.60 W/(m K), as a mean over directions. That and the figures below may be far off, and count as no values. In our tests, crystals that were too anharmonic mostly came out at 0.4 to 0.9 times their measured conductivities, but CuI at 4 times. The force constants were fitted to the forces in 48 randomly displaced supercells, with Born charges found by perturbation theory with r²SCAN.", "By direction, the solution came to 0.63 W/(m K) in the plane of a and b, and 0.54 along c.", "The heat capacity is 2.51 MJ/(m³ K). In displacements as large as classical thermal motion's, the cubic forces are 26% of the harmonic ones. The strongest bonds set that figure, which says little of a loosely held atom. Over all the modes, most of which carry little heat, the phonons' widths are on average 32.7% of their frequencies, and would be 21.1% without four-phonon scattering. Four-phonon collisions make 32% of the scattering of those that carry the heat.", "Half of the heat is carried by phonons below 167 cm⁻¹, and nine tenths below 424, in a spectrum that reaches 677. Half is carried by free paths of over 0.15 nm, in modes that hold 10% of the heat capacity. Half is carried by phonons that are faster than 0.78 km/s, and half by those that live longer than 0.21 ps. These medians follow whichever modes still carry the heat, so more scattering can raise them.", "By frequency, in steps of 100 cm⁻¹ from zero, the shares of the heat are 29, 34, 14, 11, 5, 1 and 5%. By branch, counted from the lowest at each wavevector, the first 6 carry 0, 1, 1, 1, 0 and 3%, and the other 120 together 94%.", "These are the 8 modes with the largest shares of the heat on this mesh of 147 wavevectors, each with its number of equivalent wavevectors, its frequency, speed and lifetime, and their joint share: branch 6 at q = (0, 0, 1), a wave that triples the cell, ×2, 34 cm⁻¹, 3.5 km/s, 0.28 ps, 1.7%; branch 113 at q = (0, 1/7, 1), ×6, 428 cm⁻¹, 4.4 km/s, 0.10 ps, 1.4%; branch 52 at q = (1/7, 0, 0), ×6, 178 cm⁻¹, 1.5 km/s, 0.55 ps, 1.0%; branch 113 at q = (1/7, 0, 1), ×6, 429 cm⁻¹, 4.4 km/s, 0.05 ps, 0.7%; branch 3 at q = (1/7, 0, 0), ×6, 21 cm⁻¹, 2.0 km/s, 0.12 ps, 0.6%; branch 45 at q = (2/7, 0, 1), ×6, 151 cm⁻¹, 1.5 km/s, 0.33 ps, 0.6%; branch 26 at q = (1/7, 0, 0), ×6, 101 cm⁻¹, 1.3 km/s, 0.34 ps, 0.5%; branch 15 at q = (1/7, 0, 1), ×6, 66 cm⁻¹, 0.89 km/s, 0.72 ps, 0.5%. The modes nearest Γ also stand for the longer waves that the mesh misses, so their shares, and those of the lowest frequencies, depend on the mesh. The four-phonon rates are sampled at random, so the lifetime and share of a mode that is scattered mostly that way can be far off.", "It would be 4% higher without four-phonon scattering, the same with one isotope of each element, and the same by relaxation times. Tunnelling between modes gives 94% of it, or 0.56 W/(m K), which is left out of the shares of the heat above. In grains of 100 nm, whose walls scatter every phonon, it is 0.60 W/(m K), or 100% as much. That includes 0.56 W/(m K) of tunnelling, which was calculated again with the walls' scattering added to the modes' widths. Of the heat in those grains, tunnelling aside, half is carried below 167 cm⁻¹ and nine tenths below 424, and the lowest three branches carry 2%. With tunnelling, the conductivity within such a grain is 0.63 W/(m K) along a, 0.63 along b and 0.54 along c. Tunnelling isn't calculated again for the mean values without four-phonon scattering and with one isotope of each element, but is held at 0.56 W/(m K).", "By the fitted force constants, the lowest optical mode at Γ is 18 cm⁻¹, moving the atoms mostly perpendicular to c, with 93% of its kinetic energy on In (89% on In1); and the lowest mode of the waves that double the cell, at q = (0, 1/2, 1), is 6 cm⁻¹, moving the atoms mostly perpendicular to c, with 84% of its kinetic energy on In (79% on In1) and 15% on F (10% on F4). Under 40 cm⁻¹ the fit can be off by tens of cm⁻¹, and can hide a weak instability. A mode can be low because its atoms are heavy, so these shares needn't show which atom is held most loosely.", "At 600 K its phonons are strongly damped. Heat then also shifts their frequencies, which is left out, and can change the value by a third or more.", "In its harmonic spectrum, by frozen waves, a mode at Γ or on the zone's boundary is too soft, beside the calculation's noise, to be sure of its frequency or that it's real."]}, "run_times": {"this_property": ["Drawing of randomly displaced supercells: 3 s on 4 vCPUs (AMD EPYC).", "r²SCAN single point, 52 runs: from 13 s (126 atoms, 2 k-points) to 2.2 min (210 atoms, 2 k-points) on 16 vCPUs (Intel Xeon), summing to 36 min.", "r²SCAN DFPT permittivity and Born charges with their ground state (42 atoms, 32 k-points, further k-points of its own for the field's response): 4.4 min on 16 vCPUs (Intel Xeon).", "phono3py and FourPhonon, phonon Boltzmann transport with three-phonon scattering and randomly sampled four-phonon processes, after a fit of force constants to given forces (42 atoms, 147 three-phonon q-points): 11 min on 16 vCPUs (AMD EPYC).", "Together these used 14 vCPU-hours."]}}